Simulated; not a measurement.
{"material": "amorphous Nb₀.₉Zr₀.₁O₂.₄₅ on monolayer WSe₂", "family": "amorphous insulators on monolayer channels", "design": {"channel": "WSe2", "host": "Nb", "guest": "Zr", "share": 0.1, "nitrogen": 0}, "what": "one periodic stack of amorphous Nb₀.₉Zr₀.₁O₂.₄₅ and monolayer WSe₂, with two interfaces", "formula": "Nb30W12Zr3H8O85Se24", "method": "A stack is periodic, with one perfect trigonal prismatic sheet of 12 formula units between the two faces of a film of the insulator. The film was melted and quenched alone by the learned potential PET-MAD, with every mass set to 25 u, and four hydrogens on each face, which extra anions balance (two H₂O in an oxide). Restraints kept it within 21 Å, the anions apart, and each hydrogen on an anion near its face. That potential, with D3's dispersion, laid the sheet on the film and set the stack's height. Then r²SCAN+rVV10 relaxed its atoms for up to about eight steps at Γ, and r²SCAN at one other k-point lined up the sheet and the film's middle by the potentials at their atoms. The insulator's edges are medians over 6 cells of the glass alone, which PET-MAD quenched and r²SCAN relaxed. They are from PBE0 with 1/ε∞ of exact exchange, in one snapshot of PET-MAD's zero-point and 300 K vibrations. The sheet is cut from the 2H crystal, as r²SCAN+rVV10 relaxes that. Its edges are the free sheet's in HSE06, each moved as spin–orbit coupling moves r²SCAN's. The code is our DFT code, but for the crystal, the spin–orbit shifts and the glass's ε∞, which are VASP's.", "check_against_measurements": {"summary": "This method failed its check, against 20 barriers for holes by photoemission on MoS₂ and WS₂ of one or more layers. A change of insulator was 1.31 eV off (root mean square), where 0.5 was allowed and predicting no change gives 1.28. The values were 1.0 eV off, and the worst, one each of TiO₂ and ZnO, 2.5 eV. Three changes of channel on silica were 0.95 eV off, against 0.57. Six conduction edges by internal photoemission were from 0.4 eV too low to 1.4 eV too high. These figures are from before hydrogen was tethered to the anions in the melt. The channel's gap, which the barrier for electrons subtracts, is unchecked, as are the density, the permittivity and the bonds.", "properties": {}}, "caveats": ["The barriers rest on the dipoles of the film's faces, which the potential and the assumed amount of hydrogen set, and the standard errors leave that out. The potential feels no long-range field, and nothing keeps a film unpolarised. So a stack's barriers are for the film's middle, between faces whose own can differ by 2 eV. An insulator that is grown on a sheet may meet it quite differently, and its screening of the sheet's gap isn't included.", "A stack has a gap if r²SCAN gives it over 0.3 eV at its one k-point. The others are averaged in, and the mean is unsound if they are the majority.", "By our own rule, a cell is partly crystallised if its cations' strongest Bragg peak is over half a perfect crystal's. Glassy ones have 0.15 to 0.4 of it, and some lie between.", "The hybrid's gaps of these glasses can miss those of real films by about 2 eV either way. Silica's is 9.9 eV against a measured 8.9 (Afanas'ev and Stesmans, 2000).", "The quick quench leaves defects in some films, such as molecules of water, or silicon with under four anions."], "this_stack": {"electron_barrier_ev": -0.73, "hole_barrier_ev": 4.345, "r2scan_gap_at_one_k_point_ev": 0.671}, "mean_of_all_stacks": {"electron_barrier_ev": -0.412, "hole_barrier_ev": 4.029, "percent_with_a_gap": 100.0}, "partly_crystallised": false, "strongest_bragg_peak_of_the_cations": 0.257, "closest_pair_across_without_hydrogen": {"atoms": "Se–O", "angstrom": 2.97}, "hydrogens_on_no_anion": 0, "oxygens_with_two_or_more_hydrogens": 2, "quench_ps": 13.8, "structure_from_learned_potential": {"lattice_angstrom": [[11.424, 0.0, 0.0], [-5.712, 9.894, 0.0], [0.0, 0.0, 24.348]], "sites_fractional": [["W", 0.1513, 0.6568, 0.0708], ["Se", 0.8192, 0.3243, 0.0034], ["Se", 0.8196, 0.3265, 0.14], ["W", 0.3196, 0.9922, 0.0712], ["Se", 0.9856, 0.658, 0.0024], ["Se", 0.985, 0.6575, 0.1387], ["W", 0.1527, 0.1581, 0.0718], ["Se", 0.8188, 0.8253, 0.0038], ["Se", 0.8192, 0.8241, 0.14], ["W", 0.3187, 0.4907, 0.0717], ["Se", 0.9857, 0.1579, 0.0037], ["Se", 0.9866, 0.1587, 0.1405], ["W", 0.4864, 0.8243, 0.0713], ["Se", 0.1516, 0.4896, 0.0034], ["Se", 0.1524, 0.4923, 0.1398], ["W", 0.4859, 0.3248, 0.0714], ["Se", 0.1533, 0.9922, 0.003], ["Se", 0.1526, 0.9905, 0.1397], ["W", 0.6517, 0.6572, 0.0716], ["Se", 0.3189, 0.3243, 0.0032], ["Se", 0.3194, 0.3247, 0.1401], ["W", 0.8198, 0.9922, 0.0726], ["Se", 0.4853, 0.6568, 0.0034], ["Se", 0.4855, 0.6582, 0.1399], ["W", 0.6528, 0.1595, 0.0723], ["Se", 0.3194, 0.8246, 0.0032], ["Se", 0.3191, 0.8238, 0.1382], ["W", 0.8183, 0.4913, 0.0709], ["Se", 0.487, 0.1585, 0.0032], ["Se", 0.4851, 0.1581, 0.14], ["W", 0.9859, 0.8247, 0.0712], ["Se", 0.6517, 0.4912, 0.0027], ["Se", 0.6525, 0.4913, 0.1398], ["W", 0.9859, 0.3247, 0.072], ["Se", 0.6541, 0.9935, 0.0047], ["Se", 0.6516, 0.9911, 0.1402], ["Nb", 0.4806, 0.6505, 0.4967], ["Nb", 0.837, 0.1289, 0.3179], ["Nb", 0.965, 0.0261, 0.4578], ["O", 0.5947, 0.3283, 0.4112], ["O", 0.5638, 0.7557, 0.6167], ["O", 0.1442, 0.713, 0.2447], ["O", 0.1753, 0.1044, 0.6236], ["O", 0.9202, 0.0422, 0.6464], ["O", 0.0608, 0.8613, 0.6201], ["O", 0.6491, 0.328, 0.5315], ["O", 0.0719, 0.6648, 0.6735], ["O", 0.8162, 0.663, 0.6968], ["O", 0.1096, 0.0355, 0.5139], ["O", 0.348, 0.8386, 0.8065], ["O", 0.4844, 0.6735, 0.3246], ["Nb", 0.4985, 0.5675, 0.6367], ["Nb", 0.0436, 0.3708, 0.45], ["O", 0.6128, 0.5358, 0.595], ["O", 0.8728, 0.1723, 0.7467], ["O", 0.2081, 0.9202, 0.7103], ["O", 0.1777, 0.1604, 0.4265], ["O", 0.1954, 0.8443, 0.3453], ["O", 0.3415, 0.1858, 0.7559], ["O", 0.7212, 0.9404, 0.3262], ["O", 0.5086, 0.8473, 0.9007], ["Zr", 0.9296, 0.215, 0.6625], ["Nb", 0.3394, 0.0141, 0.3249], ["Nb", 0.1412, 0.7197, 0.4078], ["O", 0.7647, 0.2133, 0.3647], ["O", 0.5064, 0.6842, 0.812], ["O", 0.1793, 0.4165, 0.4999], ["O", 0.2411, 0.5853, 0.8777], ["O", 0.3909, 0.5209, 0.5606], ["Nb", 0.2863, 0.2171, 0.6869], ["Nb", 0.1995, 0.4523, 0.7332], ["O", 0.8315, 0.4413, 0.7033], ["O", 0.0828, 0.4008, 0.7957], ["O", 0.1415, 0.3866, 0.3823], ["Nb", 0.0182, 0.799, 0.7031], ["O", 0.5797, 0.64, 0.708], ["Nb", 0.7497, 0.7758, 0.7399], ["Nb", 0.9603, 0.5088, 0.6348], ["O", 0.8579, 0.4455, 0.8184], ["O", 0.8764, 0.5645, 0.5868], ["O", 0.3006, 0.517, 0.6526], ["O", 0.7369, 0.5637, 0.4754], ["O", 0.8483, 0.3047, 0.6035], ["O", 0.4819, 0.4581, 0.8695], ["O", 0.6226, 0.1243, 0.4666], ["O", 0.4729, 0.495, 0.4583], ["O", 0.273, 0.637, 0.7419], ["O", 0.6133, 0.038, 0.5705], ["Nb", 0.2712, 0.0649, 0.4751], ["O", 0.5193, 0.1966, 0.316], ["O", 0.7053, 0.6739, 0.3726], ["O", 0.7869, 0.8873, 0.4293], ["O", 0.9883, 0.6923, 0.7694], ["O", 0.5064, 0.7526, 0.4303], ["O", 0.3965, 0.2402, 0.4975], ["Nb", 0.8146, 0.5314, 0.7621], ["Nb", 0.2631, 0.9851, 0.6149], ["Nb", 0.7259, 0.2227, 0.5386], ["O", 0.6057, 0.4056, 0.7766], ["O", 0.3439, 0.4363, 0.7678], ["Nb", 0.5036, 0.1972, 0.7871], ["O", 0.3246, 0.8522, 0.6291], ["Nb", 0.5148, 0.5146, 0.8033], ["O", 0.9413, 0.9017, 0.7321], ["Nb", 0.1989, 0.4501, 0.582], ["O", 0.105, 0.5428, 0.5826], ["Nb", 0.6567, 0.0441, 0.7328], ["O", 0.8031, 0.1635, 0.2531], ["O", 0.6475, 0.7237, 0.5177], ["O", 0.4214, 0.3788, 0.6648], ["O", 0.1463, 0.2583, 0.7032], ["Nb", 0.3945, 0.7336, 0.8466], ["O", 0.5091, 0.8782, 0.6896], ["O", 0.9524, 0.1676, 0.4258], ["O", 0.8297, 0.8172, 0.6007], ["O", 0.4619, 0.1564, 0.8542], ["O", 0.3936, 0.1311, 0.6517], ["O", 0.0213, 0.1661, 0.3136], ["Nb", 0.494, 0.8682, 0.6], ["O", 0.4857, 0.9818, 0.3612], ["Nb", 0.6282, 0.7846, 0.3722], ["O", 0.477, 0.0383, 0.7436], ["O", 0.0457, 0.4154, 0.6837], ["O", 0.3702, 0.0876, 0.4087], ["O", 0.9131, 0.8017, 0.4974], ["O", 0.7037, 0.9095, 0.7556], ["O", 0.3297, 0.384, 0.3325], ["Nb", 0.293, 0.5401, 0.3347], ["Nb", 0.5637, 0.3956, 0.4725], ["Nb", 0.5877, 0.1492, 0.3955], ["O", 0.6857, 0.196, 0.785], ["O", 0.237, 0.1079, 0.3184], ["Nb", 0.8871, 0.2911, 0.808], ["O", 0.0075, 0.9147, 0.4052], ["O", 0.2585, 0.6607, 0.3782], ["O", 0.8794, 0.2947, 0.4946], ["O", 0.7175, 0.1127, 0.6666], ["Zr", 0.3292, 0.8341, 0.7215], ["O", 0.8749, 0.211, 0.8701], ["O", 0.0802, 0.2767, 0.5973], ["O", 0.7595, 0.9432, 0.8831], ["Nb", 0.8599, 0.7414, 0.4236], ["Nb", 0.9783, 0.9843, 0.5879], ["Nb", 0.184, 0.2206, 0.3534], ["O", 0.9542, 0.6635, 0.3914], ["O", 0.7305, 0.6611, 0.7986], ["O", 0.8966, 0.0336, 0.5295], ["O", 0.4147, 0.7628, 0.5375], ["O", 0.2165, 0.5307, 0.2722], ["O", 0.2039, 0.8518, 0.4589], ["O", 0.3227, 0.0098, 0.5432], ["Zr", 0.7866, 0.6595, 0.5533], ["O", 0.0514, 0.5345, 0.4427], ["O", 0.345, 0.9619, 0.2526], ["H", 0.1152, 0.7283, 0.2799], ["H", 0.5759, 0.2035, 0.2852], ["H", 0.167, 0.6419, 0.2514], ["H", 0.2776, 0.8664, 0.2426], ["H", 0.6108, 0.8889, 0.8965], ["H", 0.1703, 0.5119, 0.8561], ["H", 0.8042, 0.9186, 0.9106], ["H", 0.8093, 0.043, 0.8809]]}, "structure_after_r2scan": {"lattice_angstrom": [[11.424, 0.0, 0.0], [-5.712, 9.894, 0.0], [0.0, 0.0, 24.348]], "sites_fractional": [["W", 0.1423, 0.6531, 0.0694], ["Se", 0.8094, 0.3198, 0.0016], ["Se", 0.8097, 0.3223, 0.1391], ["W", 0.3107, 0.9878, 0.0698], ["Se", 0.9762, 0.6538, 0.0006], ["Se", 0.9755, 0.6529, 0.1378], ["W", 0.1434, 0.1539, 0.0705], ["Se", 0.81, 0.821, 0.0023], ["Se", 0.81, 0.8194, 0.1387], ["W", 0.3095, 0.4869, 0.07], ["Se", 0.9766, 0.1538, 0.0021], ["Se", 0.9774, 0.1543, 0.1397], ["W", 0.4782, 0.8207, 0.0694], ["Se", 0.1409, 0.4845, 0.0019], ["Se", 0.143, 0.4876, 0.1386], ["W", 0.4762, 0.3204, 0.07], ["Se", 0.144, 0.988, 0.0015], ["Se", 0.1437, 0.9865, 0.1388], ["W", 0.6423, 0.6529, 0.07], ["Se", 0.3092, 0.3201, 0.0014], ["Se", 0.31, 0.3211, 0.139], ["W", 0.8107, 0.9881, 0.0712], ["Se", 0.4763, 0.6529, 0.001], ["Se", 0.4763, 0.6538, 0.1386], ["W", 0.6432, 0.1548, 0.0709], ["Se", 0.3106, 0.8207, 0.001], ["Se", 0.311, 0.8195, 0.1368], ["W", 0.8093, 0.4873, 0.0694], ["Se", 0.4775, 0.1544, 0.0014], ["Se", 0.4759, 0.1542, 0.1391], ["W", 0.9774, 0.8205, 0.0699], ["Se", 0.6422, 0.4865, 0.001], ["Se", 0.6431, 0.487, 0.1385], ["W", 0.9755, 0.3197, 0.0708], ["Se", 0.6461, 0.9905, 0.0029], ["Se", 0.6425, 0.9868, 0.1394], ["Nb", 0.4887, 0.6617, 0.4961], ["Nb", 0.8403, 0.1333, 0.321], ["Nb", 0.9719, 0.0325, 0.4595], ["O", 0.5984, 0.3323, 0.4166], ["O", 0.552, 0.7473, 0.6154], ["O", 0.1468, 0.7226, 0.2438], ["O", 0.1725, 0.0996, 0.6267], ["O", 0.9185, 0.0408, 0.6471], ["O", 0.0583, 0.8585, 0.6186], ["O", 0.6523, 0.3285, 0.5348], ["O", 0.0739, 0.664, 0.673], ["O", 0.817, 0.6593, 0.6946], ["O", 0.114, 0.0487, 0.5172], ["O", 0.337, 0.8163, 0.8053], ["O", 0.4922, 0.6711, 0.3252], ["Nb", 0.4916, 0.5592, 0.6336], ["Nb", 0.04, 0.3718, 0.4475], ["O", 0.6019, 0.5271, 0.5873], ["O", 0.8748, 0.1707, 0.7478], ["O", 0.2067, 0.917, 0.7088], ["O", 0.1817, 0.1687, 0.4274], ["O", 0.2072, 0.8508, 0.3482], ["O", 0.3425, 0.1824, 0.7567], ["O", 0.7274, 0.9425, 0.3278], ["O", 0.529, 0.8692, 0.8945], ["Zr", 0.9301, 0.2132, 0.6636], ["Nb", 0.3459, 0.0218, 0.3234], ["Nb", 0.1531, 0.7281, 0.4091], ["O", 0.7665, 0.2164, 0.3694], ["O", 0.5089, 0.68, 0.8124], ["O", 0.1734, 0.4073, 0.4974], ["O", 0.2627, 0.5884, 0.8864], ["O", 0.3877, 0.525, 0.5568], ["Nb", 0.2872, 0.2156, 0.6885], ["Nb", 0.2016, 0.4501, 0.7326], ["O", 0.8363, 0.4408, 0.7042], ["O", 0.0871, 0.4067, 0.7943], ["O", 0.1393, 0.3893, 0.3802], ["Nb", 0.0158, 0.7965, 0.7009], ["O", 0.5817, 0.6381, 0.703], ["Nb", 0.7472, 0.7721, 0.7372], ["Nb", 0.9609, 0.5057, 0.6359], ["O", 0.8612, 0.4489, 0.8185], ["O", 0.8744, 0.5612, 0.589], ["O", 0.2983, 0.501, 0.6487], ["O", 0.7464, 0.571, 0.4781], ["O", 0.8517, 0.3042, 0.6037], ["O", 0.4749, 0.4476, 0.8683], ["O", 0.6197, 0.1207, 0.4697], ["O", 0.4832, 0.504, 0.4594], ["O", 0.2799, 0.6345, 0.7323], ["O", 0.6193, 0.0389, 0.5731], ["Nb", 0.2683, 0.0646, 0.4741], ["O", 0.5221, 0.2052, 0.319], ["O", 0.718, 0.6746, 0.3752], ["O", 0.8018, 0.8872, 0.4288], ["O", 0.9895, 0.6925, 0.7678], ["O", 0.5234, 0.7634, 0.4289], ["O", 0.3979, 0.2422, 0.4966], ["Nb", 0.8158, 0.5316, 0.7627], ["Nb", 0.262, 0.984, 0.6149], ["Nb", 0.7281, 0.2224, 0.5396], ["O", 0.6078, 0.4038, 0.7767], ["O", 0.3474, 0.4332, 0.7645], ["Nb", 0.5054, 0.1954, 0.7888], ["O", 0.3217, 0.849, 0.627], ["Nb", 0.5146, 0.5098, 0.8035], ["O", 0.939, 0.8978, 0.7307], ["Nb", 0.1934, 0.4422, 0.5785], ["O", 0.1054, 0.5395, 0.5818], ["Nb", 0.6581, 0.0448, 0.7339], ["O", 0.8026, 0.1713, 0.2582], ["O", 0.6549, 0.7332, 0.5179], ["O", 0.426, 0.3737, 0.6641], ["O", 0.1454, 0.2559, 0.7032], ["Nb", 0.4047, 0.7362, 0.85], ["O", 0.5111, 0.8853, 0.687], ["O", 0.9529, 0.1675, 0.4239], ["O", 0.8234, 0.8168, 0.6053], ["O", 0.4643, 0.1586, 0.8558], ["O", 0.3933, 0.1266, 0.6528], ["O", 0.0233, 0.1684, 0.3134], ["Nb", 0.4924, 0.8685, 0.5994], ["O", 0.4909, 0.9889, 0.3621], ["Nb", 0.638, 0.7827, 0.3702], ["O", 0.4762, 0.0306, 0.7486], ["O", 0.0484, 0.4139, 0.6823], ["O", 0.3727, 0.0924, 0.4098], ["O", 0.9193, 0.8087, 0.5052], ["O", 0.7006, 0.9052, 0.7534], ["O", 0.3313, 0.3872, 0.3328], ["Nb", 0.2982, 0.5452, 0.3356], ["Nb", 0.5657, 0.3993, 0.4775], ["Nb", 0.5893, 0.1521, 0.3986], ["O", 0.6888, 0.1989, 0.7847], ["O", 0.2391, 0.1109, 0.3201], ["Nb", 0.891, 0.2949, 0.8078], ["O", 0.0296, 0.9221, 0.4167], ["O", 0.2713, 0.6645, 0.3836], ["O", 0.8772, 0.2951, 0.4934], ["O", 0.7179, 0.1213, 0.669], ["Zr", 0.3294, 0.8327, 0.7211], ["O", 0.8804, 0.2173, 0.8697], ["O", 0.0768, 0.2687, 0.5954], ["O", 0.7761, 0.9465, 0.8806], ["Nb", 0.8656, 0.7428, 0.4299], ["Nb", 0.9747, 0.9823, 0.5879], ["Nb", 0.185, 0.2242, 0.3532], ["O", 0.9649, 0.6754, 0.3947], ["O", 0.7306, 0.6581, 0.7959], ["O", 0.8936, 0.034, 0.5301], ["O", 0.4184, 0.7712, 0.5341], ["O", 0.2209, 0.544, 0.2747], ["O", 0.216, 0.8558, 0.4619], ["O", 0.3233, 0.0164, 0.5434], ["Zr", 0.7889, 0.6618, 0.5573], ["O", 0.0536, 0.5375, 0.4417], ["O", 0.3399, 0.9606, 0.2536], ["H", 0.092, 0.7193, 0.2746], ["H", 0.5833, 0.2247, 0.2885], ["H", 0.1725, 0.6535, 0.2513], ["H", 0.2665, 0.8624, 0.2439], ["H", 0.6317, 0.903, 0.8918], ["H", 0.1823, 0.5163, 0.8691], ["H", 0.8113, 0.9152, 0.9099], ["H", 0.8266, 0.0458, 0.8821]]}, "definitions": "The barrier for holes is the channel's valence edge less the insulator's, and that for electrons is the insulator's conduction edge less the channel's. By our own rule, the glass's valence edge passes over one filled level for every 20 anions, which in oxides usually puts it 0.2 to 0.7 eV under the highest, and with nitrogen can put it further. Its conduction edge passes over up to as many empty levels that are spread over fewer than ten atoms.", "run_times": ["r²SCAN and HSE06 on the channel in our DFT code, 2 runs (3 to 12 atoms): 24 to 45 s each on 16 vCPUs (AMD EPYC, Intel Xeon).", "melt, quench and vibrations of the glass with PET-MAD, 6 runs (100 atoms): 1,898 to 2,114 s each on 4 vCPUs (AMD EPYC).", "r²SCAN relaxation of the glass in our DFT code, 6 runs (100 atoms): 199 to 458 s each on 16 vCPUs (AMD EPYC).", "levels of the glass in our DFT code, once with HSE06 and twice with dielectric-dependent PBE0, 6 runs (100 atoms): 321 to 491 s each on 16 vCPUs (AMD EPYC, Intel Xeon).", "melt and quench of the film with PET-MAD, 16 runs (126 atoms): 1,323 to 2,198 s each on 4 vCPUs (AMD EPYC, Intel Xeon).", "relaxation of the sheet on the film with PET-MAD and D3, 16 runs (162 atoms): 362 to 617 s each on 4 vCPUs (AMD EPYC).", "r²SCAN+rVV10 relaxation of the stack in our DFT code, 16 runs (162 atoms): 83 to 494 s each on 16 vCPUs (AMD EPYC, Intel Xeon)."]}